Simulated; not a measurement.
{"formula": "KBiHgS3", "space_group": "P2_1/m", "property": "Bader charges", "method": {"name": "r²SCAN+rVV10, with Bader's analysis of the density", "program": "our DFT code", "known_error": "In our tests on over 100 crystals, our DFT code's and VASP's mean charges of an element differed by 0.01 e in the median, and by about 0.3 e at most, in perchlorates, where our DFT code's match a calculation with all the electrons."}, "notes": ["Sites are numbered by element in the order of the structure's list, and are given only where an element's atoms differ by 0.05 e or more.", "A Bader charge is not an oxidation state: in a salt it's usually smaller, and in an alloy it also counts how the atoms share the space.", "Our own script averages the atoms' charges, and gives any maximum of the density on a bond between two like atoms of a non-metal or metalloid to those atoms.", "The values leave out spin–orbit coupling.", "The remaining notes are on the crystal's structure and ground state.", "Without spin–orbit coupling, the gap in r²SCAN+rVV10 of a compound of Pb, Bi or Po can be far wider than the real one, as it is in PbTe and Bi₂Te₃.", "With spin–orbit coupling a gap in r²SCAN+rVV10 is usually too narrow, so it needn't be nearer the real one than the gap without."], "values": {"mean_charges_e": {"K": 0.84, "Bi": 1.35, "Hg": 0.47, "S": -0.88}, "charges_of_unlike_sites_e": {"S1": -0.91, "S2": -0.97, "S3": -0.77}, "mean_basin_volumes_Å3": {"K": 21.0, "Bi": 23.1, "Hg": 23.3, "S": 31.5}}, "structure": {"cell": {"a": 8.693, "b": 4.138, "c": 9.576, "beta": 100.64}, "sites": [["K", "2e", 0.174, 0.25, 0.2254], ["Bi", "2e", 0.6556, 0.25, 0.133], ["Hg", "2e", 0.116, 0.25, 0.6087], ["S", "2e", 0.1275, 0.25, 0.8761], ["S", "2e", 0.5753, 0.25, 0.8607], ["S", "2e", 0.7898, 0.25, 0.5022]], "relaxed_in": "r²SCAN+rVV10", "starting_structure": "a calculated one from the Alexandria database"}, "ground_state": {"method": "r²SCAN+rVV10", "program": "our DFT code", "energy_above_hull_meV_per_atom": 67, "magnetic_order": "none"}, "notes_on_the_results": {"notes": ["The basins leave out 4% of the cell, where the density is under 0.001 electrons per bohr³."]}, "run_times": {"this_property": ["Our DFT code, r²SCAN+rVV10 single point with Bader charges (12 atoms, 120 k-points): 17 s on 16 vCPUs (Intel Xeon)."]}}